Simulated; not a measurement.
{"step": "H2* → 2 H*", "covered_by": "C2H5*, 8 in the cell, or 5.9 a nm²", "face": "Ru(10-15)", "about": "Part of a network of reactions for the thermal atomic layer deposition of Ru on itself. The slab was cut from the crystal at rev-vdW-DF2's lattice (a = 2.711, c = 4.276 Å), and is 7.2 Å thick, with its lowest 50% of atoms held. It has narrow (0001) terraces, between steps of both close-packed sorts. In rev-vdW-DF2's tests of this slab with Cl, CO and an adatom, a finer k-mesh than the energies' moved an energy of adsorption by up to 0.01 eV (0.6%), a wider cell (where the site was the same) by 0.01 eV (0.6%), and more held layers by 0.13 eV (7.0%), where the percentages are of those energies' mean size.", "method": "Plane-wave PAW DFT in our DFT code. rev-vdW-DF2 made the structures and vibrations, from starts that learned potentials proposed, and r²SCAN+rVV10, optB88-vdW and RPBE are single points on those structures. optB88-vdW is close kin to rev-vdW-DF2, so their agreement shows little. RPBE has no dispersion, so it binds large fragments too weakly, to the slab and to each other. A star marks what is adsorbed. Energies are electronic, with no zero-point energy unless they say so. PET-MAD ran with D3 dispersion. The slab is Ru80, with its lowest 40 atoms held, in a cell of 1.35 nm² by 25 Å, with a dipole correction. Its k-mesh is 2×2 shifted for structures and 3×3 for energies, which are extrapolated from a Gaussian smearing of 0.2 eV. Each energy had a search for lower electronic states. rev-vdW-DF2's also tested for a magnet, and the other methods have spin only where it found one. In a bond or a structure the slab's atoms are marked (s) and the layer's (l), and z is from the slab's highest atom under the layer alone. Atoms count as bonded within 1.22 times the sum of their covalent radii plus 0.1 Å, and hollows of different stacking aren't told apart. Wavenumbers are with the slab held still, so by the reduced mass the stretch of a bond to one of its atoms is too low, by up to about half where that atom is much the lighter. The layer is held still too, so the stretch of a heavy atom's bond to one of its light atoms can be several times too low. The layer's copies are spectators, and whatever the equation names is added to them. Every structure has that same count, which stay whole on the slab but are arranged anew, and its energy is taken against the layer alone, as its own search arranged it, which needn't be the lowest way. What is added can squeeze the spectators into the rest of a small cell, which can cost more than on a wide face at this coverage. Only a metal atom that is added, bare or in a complex, may bond to spectators, and not if one of its ligands is their like. Any other bond to one counts as another species, and so as another step. Whether such a layer would form, or last at a process's temperature, isn't tested here. Each reactant and product is at its lowest found, in a cell of its own with the whole layer. But H2* was sought by landing the free molecule, so a lower form may lie behind a barrier. A path may pass through such a form, and the values still count from the given one.", "the_layer_alone_in_rev-vdW-DF2": {"copies_by_their_bonds": {"C to 2 Ru; H to 1 Ru": 3, "C to 1 Ru": 2, "C to 3 Ru; H to 1 Ru (×2)": 1, "C to 2 Ru": 1, "C to 3 Ru": 1}}, "search": "The learned potential PET-MAD began 18 scans and 40 guesses with the bonds half made, tried tops in 80 further arrangements of the spectators, and refined the lowest. DFT tried 3 of its lowest paths, and a lower one may exist. Moves between sites, of the spectators too, are taken to be faster than the step.", "known_errors": ["Against 15 barriers of small molecules on Ru, Rh, Ir and NiAl, derived from measurements (three are those of functionals that match molecular beams, one of them RPBE), the mean absolute error was 0.41 eV (46% of the mean size) in rev-vdW-DF2, 0.50 (55%) in r²SCAN+rVV10, 0.35 (39%) in optB88-vdW and 0.16 (18%) in RPBE. On average rev-vdW-DF2 put the 7 from the gas 0.56 eV (77%) too low, the 5 splittings on the surface 0.29 eV (31%) too low and the 3 recombinations 0.28 eV (22%) too high. In rev-vdW-DF2, 29 differences between them of over 0.2 eV (0.87 on average) were 58% off, and 86% had the right sign. So rev-vdW-DF2 missed our pass mark (0.2 eV and 25%, with differences under 50% off and 85% right in sign). RPBE met it. Trends between faces are barely tested. No measured case had a halogen, a precursor or a large ligand, or was on Mo or a silicide.", "That check is of clean faces. Among spectators only two values were checked, water's binding among O on Ru and CO's barrier to burning among O on Rh (with 0.44 of a layer, against the measured 0.5), and the mean absolute error was 0.18 eV (20% of the mean size) in rev-vdW-DF2, 0.33 (37%) in r²SCAN+rVV10, 0.18 (21%) in optB88-vdW and 0.27 (30%) in RPBE. These are too few for a pass.", "A lower arrangement may exist. A fragment that is no step's reactant has seldom had such a start.", "Of 161 random states and tops on covered faces, a search twice as long from another seed found one lower by over 0.1 eV for 29 (18%), by 1.12 eV at most, and only a higher one for 25. It found one for 1 of the 2 that had none.", "In 14 random cases with no spin in the narrower cells, VASP's r²SCAN+rVV10 gave the saddles' heights over their two ends within 0.008 eV of this program's on average (1.0% of their mean size), and 0.04 eV at worst."], "outcome": "The top is a saddle that was converged on DFT's forces, with a negative curvature along its mode. DFT relaxations from its two sides gave the structures before and after it. Those could stop at 0.05 eV/Å, so either may be a shelf and no true minimum.", "top_above_the_reactants_eV": {"covered": {"optB88-vdW": 0.56, "RPBE": 0.8}, "clean": {"rev-vdW-DF2": 0.11, "r²SCAN+rVV10": 0.07, "optB88-vdW": 0.12, "RPBE": 0.13}}, "top_above_the_free_molecule_eV": {"covered": {"r²SCAN+rVV10": 0.21, "optB88-vdW": 0.32, "RPBE": 0.83, "signs": "agree"}, "clean": {"rev-vdW-DF2": -0.5, "r²SCAN+rVV10": -0.69, "optB88-vdW": -0.42, "RPBE": -0.28}}, "top_above_the_products_eV": {"covered": {"r²SCAN+rVV10": 1.64, "optB88-vdW": 1.4, "RPBE": 1.68}, "clean": {"rev-vdW-DF2": 0.78, "r²SCAN+rVV10": 0.82, "optB88-vdW": 0.79, "RPBE": 0.77}}, "reaction_energy_eV": {"covered": {"rev-vdW-DF2": -0.9, "r²SCAN+rVV10": -1.01, "optB88-vdW": -0.85, "RPBE": -0.88, "range": "0.16 eV, 18% of their mean size (0.16 eV without RPBE)", "signs": "agree"}, "clean": {"rev-vdW-DF2": -0.68, "r²SCAN+rVV10": -0.75, "optB88-vdW": -0.67, "RPBE": -0.64}}, "rise_of_the_top_from_the_clean_face_eV": {"r²SCAN+rVV10": 0.9, "optB88-vdW": 0.75, "RPBE": 1.11, "signs": "agree"}, "entrance": "PET-MAD pressed the molecule through the layer onto the slab and lifted it off in several ways, and DFT relaxed only the highest point of the lowest one or two, with the height of its centre held and springs that keep its bonds from stretching far, which can raise it. A point whose layer then moved by over 0.8 Å is passed over, so the easiest way in may be lower. It lay 6.2 Å from the slab, and at 0.11 eV against the free molecule in rev-vdW-DF2. It was still 1.6 Å above the layer there, so that energy probably comes from bending the molecule or rearranging the layer, which weren't told apart. It may be a real cost of getting ready to bind, or may be the search's. The layer moved by up to 0.5 Å in that relaxation, so a point further in may lie higher.", "rates": {"about": "By transition-state theory, at kT/h over the highest in free energy of the top and the two sides, with no tunnelling, diffusion or count of equivalent paths. Where two fragments meet, a constant is per site, and is to be multiplied by both coverages. The adsorbate's atoms vibrate harmonically on a rigid slab, with imaginary modes and those under 50 cm⁻¹ raised to that, which understates the entropy of what is loosely bound. They leave out the layer's own vibrations and the entropy of its arrangements.", "°C": [200, 300, 400], "forward": {"rev-vdW-DF2_zero_point_change_to_the_top_eV": -0.06, "rev-vdW-DF2_prefactor_over_the_top_at_300_°C_per_s": "7.4e+12", "log10_rate_constant_per_s": {"rev-vdW-DF2": [6.7, 7.8, 8.6], "r²SCAN+rVV10": [6.7, 7.8, 8.6], "optB88-vdW": [7.5, 8.5, 9.2], "RPBE": [5.0, 6.4, 7.4], "range": [2.5, 2.1, 1.8], "range_without_RPBE": [0.8, 0.7, 0.6]}}, "backward": {"rev-vdW-DF2_zero_point_change_to_the_top_eV": -0.07, "rev-vdW-DF2_prefactor_over_the_top_at_300_°C_per_s": "2.2e+13", "log10_rate_constant_per_s": {"rev-vdW-DF2": [-2.4, 0.4, 2.4], "r²SCAN+rVV10": [-3.5, -0.5, 1.7], "optB88-vdW": [-1.0, 1.6, 3.4], "RPBE": [-4.0, -0.8, 1.3], "range": [3.0, 2.4, 2.1], "range_without_RPBE": [2.5, 2.1, 1.7]}}, "from_the_gas": {"about": "Of an ideal gas that is trapped at every collision, and then either leaves or takes this step, on 15 sites a nm². It assumes a free way to where the path begins, which may be a ready hole in the layer, so the real chance may be orders of magnitude lower.", "collisions_per_site_and_s_at_10_Pa": [57000.0, 52000.0, 48000.0], "log10_chance_per_collision_if_the_way_in_is_free": {"rev-vdW-DF2": [-5.1, -4.4, -3.9], "r²SCAN+rVV10": [-3.7, -3.2, -2.9], "optB88-vdW": [-4.9, -4.3, -3.8], "RPBE": [-10.3, -8.7, -7.6], "range": [6.6, 5.5, 4.7], "range_without_RPBE": [1.4, 1.2, 1.0]}}}, "in_rev-vdW-DF2": {"apart": {"H2*": "H to 1 Ru (×2)", "H*": "H to 2 Ru"}, "along_the_path": {"before": {"eV_against_the_top_on_the_structures_mesh": 0.0, "parting_H1–H2_Å": 0.95, "bonded": "H to 1 Ru (×2)"}, "top": {"eV_against_the_top_on_the_structures_mesh": 0.0, "parting_H1–H2_Å": 1.02, "bonded": "H to 1 Ru (×2)"}, "after": {"eV_against_the_top_on_the_structures_mesh": -0.6, "parting_H1–H2_Å": 2.67, "bonded": "H to 3 Ru (×2)"}}, "at_the_top": {"bonds_to_the_slab_Å": {"H1–Ru(s)": [1.71], "H2–Ru(s)": [1.69]}, "bader_charge_e": -0.11, "bader_charges_e": {"H1": -0.03, "H2": -0.08}, "work_function_eV": {"the_layer_alone": 3.86, "with_it": 3.96}, "wavenumbers_cm-1": "274i 201 386 534 1765 1892", "to_the_nearest_spectators_Å": ["H2–H(l) 2.22", "H1–H(l) 2.46", "H1–H(l) 2.74"], "structure_Å": "H1 0.00 0.00 0.25; H2 -0.73 -0.50 0.76; Ru(s) -1.21 -0.47 -0.87; H(l) -1.81 -1.20 2.57; H(l) 0.76 1.86 1.67; H(l) 1.54 -2.00 1.31"}}, "doubts": ["Some of these results are doubtful; see the notes after them."], "notes_on_the_results": {"doubts": ["On PET-MAD 15 of 56 starts of H2* broke up, so it may split where it reaches the slab, as most of those starts put it in a ready hole in the layer. Its state is only the lowest that stayed whole.", "On PET-MAD 29 of 40 starts of H2* on the clean face broke up, so it may split as it lands. Its state is only the lowest that stayed whole."]}, "run_times": ["a search for a fragment's layers with the learned potential PET-MAD (178 atoms): 8,970 s on 16 vCPUs (AMD EPYC).", "anneals by molecular dynamics, and relaxations with a learned potential, and not DFT (136 atoms): 132 s on one shared H100.", "relaxations with a learned potential, and not DFT (136 atoms): 3 s on one shared H100.", "rev-vdW-DF2 relaxation of a slab in our DFT code, 5 runs (136 atoms): 249 to 677 s each on 16 vCPUs (AMD EPYC).", "rev-vdW-DF2 single point on a slab in our DFT code, with a search for lower electronic states, 3 runs (136 to 138 atoms): 41 to 1,361 s each on 16 vCPUs (AMD EPYC, Intel Xeon).", "a search for a fragment's poses with the learned potential PET-MAD (82 atoms): 436 s on 16 vCPUs (Intel Xeon).", "a search for a step's saddles with the learned potential PET-MAD, 2 runs (82 to 138 atoms): 1,786 to 2,198 s each on 16 vCPUs (AMD EPYC).", "a search for a fragment's poses among spectators with the learned potential PET-MAD (138 atoms): 1,696 s on 16 vCPUs (Intel Xeon).", "rev-vdW-DF2 search for a saddle and its ends in our DFT code, with the learned potential PET-MAD choosing the steps (138 atoms): 2,493 s on 16 vCPUs (Intel Xeon).", "r²SCAN+rVV10 single point on a slab in our DFT code, with a search for lower electronic states, 2 runs (136 to 138 atoms): 219 to 223 s each on 16 vCPUs (AMD EPYC).", "optB88-vdW single point on a slab in our DFT code, with a search for lower electronic states, 2 runs (136 to 138 atoms): 66 to 96 s each on 16 vCPUs (AMD EPYC, Intel Xeon).", "RPBE single point on a slab in our DFT code, with a search for lower electronic states, 2 runs (136 to 138 atoms): 79 to 96 s each on 16 vCPUs (AMD EPYC).", "rev-vdW-DF2 force constants of an adsorbate by finite differences in our DFT code (138 atoms): 380 s on 16 vCPUs (Intel Xeon)."]}